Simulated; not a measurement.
{"step": "RuCl2(CO)3* → RuCl(CO)3* + Cl*", "covered_by": "Al*, 14 in the cell, or 13.8 a nm²", "face": "Ru(0001)", "about": "Part of a network of reactions for the thermal atomic layer deposition of Ru on itself. The slab was cut from the crystal at rev-vdW-DF2's lattice (a = 2.711, c = 4.276 Å), and is 6.4 Å thick, with its lowest 50% of atoms held. In rev-vdW-DF2's tests of this slab with Cl, CO and an adatom, a finer k-mesh than the energies' moved an energy of adsorption by up to 0.01 eV (0.5%), a wider cell (where the site was the same) by 0.01 eV (0.6%), and more held layers by 0.07 eV (3.3%), where the percentages are of those energies' mean size.", "method": "Plane-wave PAW DFT in our DFT code. rev-vdW-DF2 made the structures and vibrations, from starts that learned potentials proposed, and r²SCAN+rVV10, optB88-vdW and RPBE are single points on those structures. optB88-vdW is close kin to rev-vdW-DF2, so their agreement shows little. RPBE has no dispersion, so it binds large fragments too weakly, to the slab and to each other. A star marks what is adsorbed. Energies are electronic, with no zero-point energy unless they say so. PET-MAD ran with D3 dispersion. The slab is Ru64, with its lowest 32 atoms held, in a cell of 1.02 nm² by 27.5 Å, with a dipole correction. Its k-mesh is 2×2 shifted for structures and 3×3 shifted for energies, which are extrapolated from a Gaussian smearing of 0.2 eV. Each energy had a search for lower electronic states. rev-vdW-DF2's also tested for a magnet, and the other methods have spin only where it found one. In a bond or a structure the slab's atoms are marked (s) and the layer's (l), and z is from the slab's highest atom under the layer alone. Atoms count as bonded within 1.22 times the sum of their covalent radii plus 0.1 Å, and hollows of different stacking aren't told apart. Wavenumbers are with the slab held still, so by the reduced mass the stretch of a bond to one of its atoms is too low, by up to about half where that atom is much the lighter. The layer is held still too, so the stretch of a heavy atom's bond to one of its light atoms can be several times too low. The layer serves as the surface. Its atoms stay near their places in the lowest arrangement found in which all touch the slab, and none of the slab's moves by over about 1.8 Å. Each energy is taken against that layer alone. Whatever the equation names is added to the whole layer. Whether such a layer would form, or last at a process's temperature, isn't tested here. Each reactant and product is at its lowest found, in a cell of its own with the whole layer.", "the_layer_alone_in_rev-vdW-DF2": {"copies_by_their_bonds": {"Al to 3 Ru": 14}, "contacts_of_bonding_length_between_copies": {"Al–Al": 36}}, "search": "The learned potential PET-MAD began 18 scans and 40 guesses with the bonds half made, and refined the lowest. DFT tried 3 of its lowest paths, and a lower one may exist. Moves between sites are taken to be faster than the step.", "known_errors": ["Against 15 barriers of small molecules on Ru, Rh, Ir and NiAl, derived from measurements (three are those of functionals that match molecular beams, one of them RPBE), the mean absolute error was 0.41 eV (46% of the mean size) in rev-vdW-DF2, 0.50 (55%) in r²SCAN+rVV10, 0.35 (39%) in optB88-vdW and 0.16 (18%) in RPBE. On average rev-vdW-DF2 put the 7 from the gas 0.56 eV (77%) too low, the 5 splittings on the surface 0.29 eV (31%) too low and the 3 recombinations 0.28 eV (22%) too high. In rev-vdW-DF2, 29 differences between them of over 0.2 eV (0.87 on average) were 58% off, and 86% had the right sign. So rev-vdW-DF2 missed our pass mark (0.2 eV and 25%, with differences under 50% off and 85% right in sign). RPBE met it. Trends between faces are barely tested. No measured case had a halogen, a precursor or a large ligand, or was on Mo or a silicide.", "In all 26 whole reactions that were checked against tabulated enthalpies (of metal halides, carbonyls and RuO₄), all four methods put the way from the gaseous precursor to the film too far uphill, by a mean 1.6 to 1.9 eV a molecule (47% to 57% of the mean size). Their spread doesn't show this error, and how it's shared among the steps is unknown.", "That check is of clean faces. Among spectators only two values were checked, water's binding among O on Ru and CO's barrier to burning among O on Rh (with 0.44 of a layer, against the measured 0.5), and the mean absolute error was 0.18 eV (20% of the mean size) in rev-vdW-DF2, 0.33 (37%) in r²SCAN+rVV10, 0.18 (21%) in optB88-vdW and 0.27 (30%) in RPBE. These are too few for a pass.", "A lower arrangement may exist. A fragment that is no step's reactant has seldom had such a start.", "Of 161 random states and tops on covered faces, a search twice as long from another seed found one lower by over 0.1 eV for 29 (18%), by 1.12 eV at most, and only a higher one for 25. It found one for 1 of the 2 that had none.", "In 14 random cases with no spin in the narrower cells, VASP's r²SCAN+rVV10 gave the saddles' heights over their two ends within 0.008 eV of this program's on average (1.0% of their mean size), and 0.04 eV at worst."], "outcome": "The top is a saddle that was converged on DFT's forces, with a negative curvature along its mode. DFT relaxations from its two sides gave the structures before and after it. Those could stop at 0.05 eV/Å, so either may be a shelf and no true minimum.", "top_above_the_reactants_eV": {"covered": {"rev-vdW-DF2": 0.1, "r²SCAN+rVV10": 0.09, "optB88-vdW": 0.11, "RPBE": 0.06, "range": "0.05 eV, of values near zero (0.02 eV without RPBE)"}, "clean": {"rev-vdW-DF2": 0.03, "r²SCAN+rVV10": 0.02, "optB88-vdW": 0.03, "RPBE": 0.01}}, "top_above_the_free_molecule_eV": {"covered": {"rev-vdW-DF2": -3.4, "r²SCAN+rVV10": -3.78, "optB88-vdW": -3.51, "RPBE": -1.8, "range": "1.98 eV, 63% of their mean size (0.38 eV without RPBE)", "signs": "agree"}, "clean": {"rev-vdW-DF2": -4.81, "r²SCAN+rVV10": -5.35, "optB88-vdW": -4.71, "RPBE": -2.68}}, "rise_of_the_top_from_the_clean_face_eV": {"rev-vdW-DF2": 1.41, "r²SCAN+rVV10": 1.57, "optB88-vdW": 1.2, "RPBE": 0.88, "range": "0.69 eV, 55% of their mean size (0.37 eV without RPBE)", "signs": "agree"}, "rates": {"about": "By transition-state theory, at kT/h over the highest in free energy of the top and the two sides, with no tunnelling, diffusion or count of equivalent paths. Where two fragments meet, a constant is per site, and is to be multiplied by both coverages. The adsorbate's atoms vibrate harmonically on a rigid slab, with imaginary modes and those under 50 cm⁻¹ raised to that, which understates the entropy of what is loosely bound. They leave out the layer's own vibrations and the entropy of its arrangements. The products apart have no energy here, so no rise to them is counted.", "°C": [200, 300, 400], "forward": {"rev-vdW-DF2_zero_point_change_to_the_top_eV": -0.02, "rev-vdW-DF2_prefactor_over_the_top_at_300_°C_per_s": "3.8e+12", "log10_rate_constant_per_s": {"rev-vdW-DF2": [11.7, 11.8, 12.0], "r²SCAN+rVV10": [11.8, 12.0, 12.1], "optB88-vdW": [11.5, 11.7, 11.9], "RPBE": [12.1, 12.2, 12.3], "range": [0.6, 0.5, 0.4], "range_without_RPBE": [0.3, 0.3, 0.2]}}, "from_the_gas": {"about": "Of an ideal gas that is trapped at every collision, and then either leaves or takes this step, on 15 sites a nm².", "collisions_per_site_and_s_at_10_Pa": [5000.0, 4600.0, 4200.0], "log10_chance_per_collision": {"rev-vdW-DF2": [0.0, 0.0, 0.0], "r²SCAN+rVV10": [0.0, 0.0, 0.0], "optB88-vdW": [0.0, 0.0, 0.0], "RPBE": [0.0, 0.0, 0.0], "range": [0.0, 0.0, 0.0], "range_without_RPBE": [0.0, 0.0, 0.0]}}}, "in_rev-vdW-DF2": {"apart": {"RuCl2(CO)3*": "Ru to 1 Al; C to 1 Al; O to 1 Al; Cl to 1 Al (×2)"}, "along_the_path": {"before": {"eV_against_the_top_on_the_structures_mesh": -0.09, "parting_Ru1–Cl9_Å": 2.65, "bonded": "Ru to 1 Al; C to 1 Al; O to 1 Al; Cl to 1 Al; Cl to 2 Al"}, "top": {"eV_against_the_top_on_the_structures_mesh": 0.0, "parting_Ru1–Cl9_Å": 3.29, "bonded": "Ru to 2 Al; C to 1 Al; O to 1 Al; Cl to 1 Al; Cl to 2 Al"}, "after": {"eV_against_the_top_on_the_structures_mesh": -0.21, "parting_Ru1–Cl9_Å": 4.11, "bonded": "Ru to 2 Al; C to 1 Al; O to 1 Al; Cl to 2 Al (×2)"}}, "at_the_top": {"bonds_to_the_slab_Å": {"Ru1–Al(l)": [2.58, 3.13], "C4–Al(l)": [2.15], "O5–Al(l)": [1.92], "Cl8–Al(l)": [2.25], "Cl9–Al(l)": [2.38, 2.43]}, "own_bonds_Å": {"Ru1–C2": 1.97, "C2–O3": 1.15, "Ru1–C4": 1.85, "C4–O5": 1.26, "Ru1–C6": 1.84, "C6–O7": 1.16, "Ru1–Cl8": 2.72}, "bader_charge_e": -2.93, "bader_charges_e": {"Ru1": 0.27, "C2": 0.95, "O3": -1.09, "C4": 0.1, "O5": -1.3, "C6": 0.9, "O7": -1.13, "Cl8": -0.77, "Cl9": -0.86}, "work_function_eV": {"the_layer_alone": 4.55, "with_it": 4.92}, "wavenumbers_cm-1": "32i 46 49 54 69 72 83 87 127 129 150 164 219 242 274 357 380 394 401 450 489 531 558 633 1397 1940 2022", "structure_Å": "Ru1 0.00 0.00 4.35; C2 0.56 -0.57 6.15; O3 0.73 -0.87 7.24; C4 -1.14 -1.36 3.81; O5 -2.33 -1.76 3.87; C6 -1.27 1.22 4.90; O7 -2.11 1.90 5.33; Cl8 1.89 1.96 4.23; Cl9 3.04 -1.19 4.00; Al(l) -0.22 -2.05 1.99; Al(l) -0.47 0.86 1.96; Al(l) -3.03 -2.25 2.15; Al(l) 2.13 2.27 2.01; Al(l) 2.41 -2.37 2.03; Al(l) 3.74 0.04 2.02"}}, "doubts": ["Some of these results are doubtful; see the notes after them."], "notes_on_the_results": {"doubts": ["In rev-vdW-DF2 2 of 5 starts of RuCl2(CO)3* didn't stay as they were. The lowest of those became RuCl(CO)3* + Cl*, 0.24 eV below the given state, which may be short-lived.", "On PET-MAD 68 of 112 starts of RuCl2(CO)3* broke up, so it may split as it lands. Its state is only the lowest that stayed whole.", "In rev-vdW-DF2 1 of 5 starts of RuCl2(CO)3* on the clean face didn't stay as they were. The lowest of those became RuCl(CO)3* + Cl*, 0.22 eV below the given state, which may be short-lived.", "On PET-MAD 61 of 112 starts of RuCl2(CO)3* on the clean face broke up, so it may split as it lands. Its state is only the lowest that stayed whole."]}, "run_times": ["a search for a fragment's layers with the learned potential PET-MAD (84 atoms): 786 s on 16 vCPUs (AMD EPYC).", "anneals by molecular dynamics, and relaxations with a learned potential, and not DFT (78 atoms): 122 s on one shared H100.", "relaxations with a learned potential, and not DFT (78 atoms): 1 s on one shared H100.", "rev-vdW-DF2 relaxation of a slab in our DFT code, 3 runs (78 atoms): 26 to 43 s each on 16 vCPUs (AMD EPYC).", "rev-vdW-DF2 single point on a slab in our DFT code, with a search for lower electronic states, 4 runs (78 to 87 atoms): 27 to 558 s each on 16 vCPUs (AMD EPYC, Intel Xeon).", "a search for a fragment's poses with the learned potential PET-MAD (87 atoms): 2,642 s on 16 vCPUs (Intel Xeon).", "a search for a step's saddles with the learned potential PET-MAD (87 atoms): 592 s on 16 vCPUs (Intel Xeon).", "rev-vdW-DF2 search for a saddle and its ends in our DFT code, with the learned potential PET-MAD choosing the steps (87 atoms): 1,306 s on 16 vCPUs (AMD EPYC).", "r²SCAN+rVV10 single point on a slab in our DFT code, with a search for lower electronic states, 2 runs (78 to 87 atoms): 212 to 290 s each on 16 vCPUs (AMD EPYC).", "optB88-vdW single point on a slab in our DFT code, with a search for lower electronic states, 2 runs (78 to 87 atoms): 43 to 60 s each on 16 vCPUs (AMD EPYC).", "RPBE single point on a slab in our DFT code, with a search for lower electronic states, 2 runs (78 to 87 atoms): 42 to 47 s each on 16 vCPUs (AMD EPYC).", "rev-vdW-DF2 force constants of an adsorbate by finite differences in our DFT code, 2 runs (87 atoms): 578 to 1,764 s each on 16 vCPUs (Intel Xeon)."]}